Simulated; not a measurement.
{"formula": "Al2BiAs", "space_group": "I-42d", "property": "Seebeck coefficient against doping and temperature", "of": {"carriers": "holes"}, "method": {"name": "Boltzmann equation at a constant relaxation time, on r²SCAN's bands with spin–orbit coupling and without rVV10", "program": "The DFT code and BoltzTraP2 26.3.1", "known_error": "In our tests on 18 doped crystals with gaps under 1 eV in r²SCAN, it missed 76 measured coefficients by 24 μV/K in the median, and nine in ten by under 100."}, "notes": ["BoltzTraP2 interpolated the bands from 213 k-points that symmetry leaves distinct, and misses further points near the edges by about 1 meV.", "Each mass is that of one parabolic band with as many holes and the same conductivity or Seebeck coefficient. Those are of the holes alone, and count the undoped crystal's own among them.", "The values without an axis are for grains of all orientations side by side.", "While one sign of carrier conducts, the coefficient depends on how the relaxation time changes with energy, and not on its length. The second set of values has scattering in proportion to the density of states, which in doped crystals missed measurements by more, nearly always falling short, and sometimes had the wrong sign.", "Doping only moves the Fermi level in the static crystal's bands, which is crude at 10²¹ per cm³. Phonon drag and polarons are left out, and whether the crystal can be so doped or so heated isn't calculated.", "The remaining notes are on the crystal's structure and ground state.", "Without spin–orbit coupling, the gap in r²SCAN+rVV10 of a compound of Pb, Bi or Po can be far wider than the real one, as it is in PbTe and Bi₂Te₃.", "With spin–orbit coupling a gap in r²SCAN+rVV10 is usually too narrow, so it needn't be nearer the real one than the gap without."], "caution": "Some of these results are doubtful; see the notes after them.", "values": {"net_doping_per_cm3": [1e+18, 1e+19, 1e+20, 1e+21], "seebeck_coefficient_microvolt_per_K": {"300 K": [404, 229, 103, 33], "600 K": [543, 350, 178, 65], "900 K": [556, 419, 234, 93]}, "seebeck_coefficient_with_scattering_by_density_of_states_microvolt_per_K": {"300 K": [277, 115, 51, 8], "600 K": [425, 237, 100, 18], "900 K": [405, 312, 145, 32]}, "seebeck_coefficient_by_axis_microvolt_per_K": {"a": {"300 K": [430, 249, 106, 32], "600 K": [554, 358, 180, 62], "900 K": [549, 421, 234, 89]}, "c": {"300 K": [374, 202, 99, 35], "600 K": [526, 335, 175, 69], "900 K": [570, 414, 234, 101]}}, "conductivity_over_relaxation_time_1e18_per_ohm_m_s": {"300 K": [0.066, 0.61, 5.1, 39], "600 K": [0.053, 0.52, 4.9, 38], "900 K": [0.05, 0.47, 4.5, 36]}, "conductivity_over_relaxation_time_by_axis_1e18_per_ohm_m_s": {"a": {"300 K": [0.054, 0.53, 5.1, 38], "600 K": [0.05, 0.5, 4.8, 37], "900 K": [0.049, 0.46, 4.4, 35]}, "c": {"300 K": [0.091, 0.76, 5.2, 41], "600 K": [0.06, 0.58, 5.0, 40], "900 K": [0.053, 0.5, 4.7, 39]}}, "undoped_seebeck_coefficient_microvolt_per_K": {"600 K": -276, "900 K": -199}, "undoped_seebeck_coefficient_with_scattering_by_density_of_states_microvolt_per_K": {"600 K": -570, "900 K": -323}, "undoped_seebeck_coefficient_by_axis_microvolt_per_K": {"a": {"600 K": -362, "900 K": -259}, "c": {"600 K": -70, "900 K": -44}}, "undoped_conductivity_over_relaxation_time_1e18_per_ohm_m_s": {"600 K": 0.00043, "900 K": 0.02}, "undoped_conductivity_over_relaxation_time_by_axis_1e18_per_ohm_m_s": {"a": {"600 K": 0.00045, "900 K": 0.021}, "c": {"600 K": 0.00038, "900 K": 0.017}}, "undoped_carriers_of_each_sign_per_cm3": {"600 K": 2900000000000000.0, "900 K": 1.6e+17}, "fermi_level_below_the_valence_band_top_eV": {"300 K": [-0.05, 0.02, 0.12, 0.39], "600 K": [-0.17, -0.05, 0.1, 0.38], "900 K": [-0.33, -0.15, 0.05, 0.36]}, "conductivity_mass_in_electron_masses": {"300 K": [0.42, 0.46, 0.55, 0.72], "600 K": [0.53, 0.54, 0.58, 0.74], "900 K": [0.59, 0.6, 0.62, 0.78]}, "seebeck_mass_in_electron_masses": {"300 K": [0.5, 0.57, 0.81, 1.1], "600 K": [0.74, 0.76, 0.86, 1.1], "900 K": [0.86, 0.87, 0.92, 1.1]}, "highest_power_factor_over_relaxation_time_1e10_W_per_m_K2_s": {"300 K": 5.5, "600 K": 18, "900 K": 33}, "doping_at_that_power_factor_per_cm3": {"300 K": 1e+20, "600 K": 3e+20, "900 K": 5e+20}, "seebeck_coefficient_at_that_power_factor_microvolt_per_K": {"300 K": 95, "600 K": 108, "900 K": 124}, "with_a_coefficient_of_at_least_100_microvolt_per_K": {"highest_power_factor_over_relaxation_time_1e10_W_per_m_K2_s": {"300 K": 5.5}, "doping_at_that_power_factor_per_cm3": {"300 K": 1e+20}, "seebeck_coefficient_at_that_power_factor_microvolt_per_K": {"300 K": 102}}, "gap_of_these_bands_eV": 0.92}, "structure": {"cell": {"a": 6.004, "c": 11.914}, "sites": [["Al", "8d", 0.2852, 0.25, 0.125], ["Bi", "4a", 0, 0, 0], ["As", "4b", 0, 0, 0.5]], "relaxed_in": "r²SCAN+rVV10", "starting_structure": "a calculated one from the Alexandria database"}, "ground_state": {"method": "r²SCAN+rVV10", "program": "dft", "energy_above_hull_meV_per_atom": 44, "magnetic_order": "none"}, "notes_on_the_results": {"notes": ["The undoped crystal's own electrons and holes change the coefficient by 10 μV/K or more up to 10¹⁸ per cm³ at 900 K, and the second set's often at heavier doping and lower temperature too. Those values hang on the gap, and on giving electrons and holes the same relaxation time. r²SCAN usually makes a gap too narrow. HSE06 gives these bands a gap of 1.08 eV.", "The bands have a gap of 0.92 eV, against a gap of 1.22 eV without spin–orbit coupling.", "Within 0.3 eV of their top, the valence bands have maxima at Γ (one valley) and at Γ (one valley, 0.09 eV lower).", "The undoped values hang on the gap, and the coefficient above all on the assumption that electrons and holes have the same relaxation time. At 600 K they hold only for a perfect crystal, since a real one's defects can outnumber so few carriers. At 300 K the gap is too wide for the sums to give them.", "The highest power factor is sought among the dopings of 10¹⁷ to 10²¹ per cm³ that give the coefficient the carriers' own sign, and leave the Fermi level within 0.5 eV of the gap. At 300 K its coefficient is under 100 μV/K in size, so the carriers' own conduction of heat would leave a poor thermoelectric."]}, "run_times": {"this_property": ["r²SCAN single point, 2 runs (8 atoms): 6 s (75 k-points) and 10 s (200 k-points) on 4 vCPUs (Intel Xeon).", "r²SCAN single point with band energies, 3 runs (8 atoms, 75 k-points): from 7 s (bands at 6 k-points) to 11 s (bands at 49 k-points) on 4 vCPUs (Intel Xeon), summing to 27 s.", "r²SCAN+SOC single point with band energies, 4 runs (8 atoms, 75 k-points): from 8 s (bands at 19 k-points) to 23 s (bands at 101 k-points) on 16 vCPUs (AMD EPYC), summing to 61 s.", "BoltzTraP2, band interpolation and Boltzmann transport (8 atoms, 18 bands, 213 irreducible k-points): 11 s on 4 vCPUs (AMD EPYC).", "BoltzTraP2, band interpolation and search for valleys (8 atoms, 18 bands, 213 irreducible k-points): 12 s on 4 vCPUs (AMD EPYC).", "Together these used 21 vCPU-minutes."]}}